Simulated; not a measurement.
{"formula": "Ba2CaTc2N6", "space_group": "C2/m", "property": "effective masses", "method": {"name": "r²SCAN without spin–orbit coupling or phonons, as the bare bands' conductivity masses, averaged over each edge's carriers at 300 K", "program": "The DFT code and BoltzTraP2 26.3.1", "known_error": "In our tests against HSE06 with spin–orbit coupling, r²SCAN's mean masses were 8% off for the electrons of 12 semiconductors and 13% off for the holes of nine, which were mostly too light."}, "notes": ["A carrier's mass is the harmonic mean over directions.", "The distance to the next band is the least at one k-point, among the states within 0.1 eV of the edge.", "Coordinates of k are in the reciprocal axes of the conventional cell.", "The remaining notes are on the crystal's structure and ground state.", "The gap in r²SCAN is typically 20 to 30% too narrow, by our tests."], "structure": {"cell": {"a": 10.717, "b": 6.135, "c": 7.19, "beta": 121.87}, "sites": [["Ba", "4i", 0.2125, 0, 0.6974], ["Ca", "2a", 0, 0, 0], ["Tc", "4i", 0.4639, 0, 0.2947], ["N", "4i", 0.2711, 0, 0.1402], ["N", "8j", 0.0505, 0.2617, 0.2827]], "relaxed_in": "r²SCAN", "starting_structure": "a calculated one from the Alexandria database"}, "values": {"electron_mass_mₑ": 1.3, "electron_masses_by_direction_mₑ": {"along c": 0.7, "along b": 1.4, "normal to the bc plane": 13}, "electron_density_of_states_mass_mₑ": 3.3, "effective_density_of_conduction_states_at_300_K_per_cm3": 1.5e+20, "conduction_bottom_at": "near k = (0, 0.56, 0)", "distance_to_the_next_conduction_band_eV": 0.61, "hole_mass_mₑ": 2.6, "hole_masses_by_direction_mₑ": {"along b": 1.0, "at 7° from a": 8.0, "at 7° from the normal to the ab plane": 25}, "hole_density_of_states_mass_mₑ": 5.9, "effective_density_of_valence_states_at_300_K_per_cm3": 3.6e+20, "valence_top_at": "near k = (0.25, 0, 0)", "distance_to_the_next_valence_band_eV": 0.06}, "ground_state": {"method": "r²SCAN", "program": "dft", "energy_above_hull_meV_per_atom": 0, "magnetic_order": "none"}, "run_times": {"this_property": ["r²SCAN single point with band energies, 2 runs (11 atoms, 48 k-points): 4 s (bands at 2 k-points) and 16 s (bands at 85 k-points) on 4 vCPUs (Intel Xeon).", "r²SCAN single point with band energies, 4 runs (11 atoms, 48 k-points): from 7 s (bands at 266 k-points) to 12 s (bands at 320 k-points) on 16 vCPUs (Intel Xeon), summing to 39 s.", "BoltzTraP2, band interpolation and Boltzmann transport (11 atoms, 5 bands, 606 irreducible k-points): 8 s on 4 vCPUs (Intel Xeon).", "Together these used 12 vCPU-minutes."]}}